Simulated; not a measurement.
{"formula": "Li4InRh3O8", "space_group": "R-3m", "property": "band gap", "method": {"name": "HSE06, without phonons or spin–orbit coupling, but for the values that name the coupling", "program": "dft", "known_error": "In our tests on 13 compounds of Ru, Rh or Os without moments, to which it gave under 2.3 eV, HSE06's gap was always wider than the measured one, by 0.35 eV on average."}, "notes": ["Whether the gap is direct is left open, since the calculated cell is nearly 4 copies of a smaller one, whose bands it folds together.", "If this gap lies between the filled and the empty d levels of Rh, excitations within that shell can absorb light far below it."], "values": {"band_gap_eV": 3.28, "gap_type": null, "least_direct_gap_eV": null, "band_gap_with_spin_orbit_eV": 3.28}, "structure": {"cell": {"a": 6.12, "c": 14.411}, "sites": [["Li", "3a", 0, 0, 0], ["Li", "9e", 0.5, 0, 0], ["In", "3b", 0, 0, 0.5], ["Rh", "9d", 0.5, 0, 0.5], ["O", "6c", 0, 0, 0.2411], ["O", "18h", 0.1606, 0.8394, 0.0875]], "relaxed_in": "r²SCAN", "starting_structure": "a calculated one from the Alexandria database"}, "ground_state": {"method": "r²SCAN", "program": "dft", "energy_above_hull_meV_per_atom": 15, "band_gap_eV": 1.78, "magnetic_order": "none"}, "notes_on_the_results": {"notes": ["Spin–orbit coupling doesn't change the gap in r²SCAN on this structure, and so is taken not to change HSE06's."]}, "run_times": {"this_property": ["HSE06 single point (16 atoms, 4×4×4 k-mesh): 14 s on 16 vCPUs (Intel Xeon).", "r²SCAN+SOC single point with band energies (16 atoms, 4×4×4 k-mesh, with a search for the band edges over many further k-points): 8 s on 16 vCPUs (Intel Xeon).", "Together these used 5.9 vCPU-minutes.", "Of these, the runs added for a study of the band edges with spin–orbit coupling (methods run: r²SCAN+SOC) used 2.1 vCPU-minutes.", "A calculation may also rest on runs that weren't added for it."]}}